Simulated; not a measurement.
{"formula": "PrAl3Br12", "space_group": "P3_121", "property": "effective masses", "method": {"name": "r²SCAN+rVV10 without spin–orbit coupling or phonons, as the bare bands' conductivity masses, averaged over each edge's carriers at 300 K", "program": "Our DFT code and BoltzTraP2 26.3.1"}, "notes": ["A carrier's mass is the harmonic mean over directions.", "The distance to the next band is the least at one k-point, among the states within 0.1 eV of the edge.", "A density-of-states mass gives the effective density of states at 300 K, and can lie under the conductivity mass where a band isn't parabolic.", "Real 4f levels, which are left out, can lie within the gap, and then take the place of a band edge.", "Values are capped at 50 mₑ. A heavier mass is only rough, and the interpolation's noise can make it far too light.", "The remaining notes are on the crystal's structure and ground state.", "Pr is calculated as trivalent, with its 4f electrons held in the core, so their moment and levels are left out. Its PAW file is pslibrary's, regenerated with an added f projector that was set by agreement with VASP.", "The gap in r²SCAN+rVV10 is usually too narrow, but the 4f levels that are left out, above all Pr's and Tb's, can really lie inside a wide gap, and make the real one narrower still."], "caution": "Some of these results are doubtful; see the notes after them.", "structure": {"cell": {"a": 10.29, "c": 18.38}, "sites": [["Pr", "3a", 0.2744, 0, "1/3"], ["Al", "3b", 0.8938, 0, "5/6"], ["Al", "6c", 0.3114, 0.6807, 0.6086], ["Br", "6c", 0.0309, 0.7829, 0.0637], ["Br", "6c", 0.0755, 0.8744, 0.4709], ["Br", "6c", 0.0793, 0.5065, 0.5526], ["Br", "6c", 0.116, 0.417, 0.9798], ["Br", "6c", 0.2131, 0.4968, 0.2027], ["Br", "6c", 0.2372, 0.6998, 0.3777]], "relaxed_in": "r²SCAN+rVV10", "starting_structure": "a calculated one from the Materials Project"}, "values": {"electron_mass_mₑ": "over 50", "electron_masses_by_direction_mₑ": {"in the ab plane": "over 50", "along c": "over 50"}, "electron_density_of_states_mass_mₑ": 17, "effective_density_of_conduction_states_at_300_K_per_cm3": 1.7e+21, "conduction_bottom_at": "M", "distance_to_the_next_conduction_band_eV": 0.0, "hole_mass_mₑ": "over 50", "hole_masses_by_direction_mₑ": {"in the ab plane": "over 50", "along c": "over 50"}, "hole_density_of_states_mass_mₑ": 14, "effective_density_of_valence_states_at_300_K_per_cm3": 1.3e+21, "valence_top_at": "K", "distance_to_the_next_valence_band_eV": 0.0}, "ground_state": {"method": "r²SCAN+rVV10", "program": "our DFT code", "energy_above_hull_meV_per_atom": 12, "magnetic_order_without_4f_moments": "none"}, "notes_on_the_results": {"notes": ["The conduction band comes within 0.02 eV of its bottom at K too.", "Electrons, whose edge lies at M: 270 mₑ in the ab plane and 230 along c, with a harmonic mean of 250. Their band comes within 0.02 eV of that edge at K, where the gap counts as direct. Their density-of-states mass, with all bands and valleys, is 16.9 mₑ. At the edge's own wavevector, the next band lies 0.02 eV higher. Among the states within 0.1 eV of the edge, that vertical distance falls to zero.", "Holes, whose edge lies at K: 82 mₑ in the ab plane and 50 along c, with a harmonic mean of 68. Their density-of-states mass, with all bands and valleys, is 14.2 mₑ. At the edge's own wavevector, the next band lies 0.05 eV lower. Among the states within 0.1 eV of the edge, that vertical distance falls to zero.", "The interpolation failed our checks on a uniform k-mesh of 36 points, so these masses are from one of 144, with any finer points near the band edges."], "on_the_method": {"known_error": "We have no test on bands as narrow as its electrons' and holes', whose masses depend strongly on the functional, and whose real carriers often hop as small polarons."}}, "run_times": {"this_property": ["Our DFT code, r²SCAN+rVV10 single point with band energies, 8 runs (48 atoms, 9 k-points): from 20 s (bands at 7 k-points) to 6.5 min (bands at 320 k-points) on 16 vCPUs (AMD EPYC), summing to 26 min.", "BoltzTraP2, band interpolation and Boltzmann transport, 2 runs (48 atoms, 24 bands): 4 s (11 irreducible k-points) and 4 s (50 irreducible k-points) on 4 vCPUs (AMD EPYC).", "Together these used 7.0 vCPU-hours."]}}